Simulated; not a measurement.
{"formula": "Ba3InRu2O9", "space_group": "P6_3/mmc", "property": "orbital make-up of the electronic states", "method": {"name": "r²SCAN, with Löwdin's projections of the states", "program": "our DFT code", "known_error": "In our tests on 61 crystals, our DFT code and VASP agreed within 0.05 eV on a centre and 1 point on a share nine times in ten, but another choice of orbitals often changes a share by 10 to 60% of itself, and typically moves a centre by 0.1 eV, or by 0.3 for an early metal's d and 0.7 for a metal's p."}, "notes": ["Our DFT code projects the states on free atoms' orbitals, made orthogonal by Löwdin's method, and our own script averages over energy, so counts and shares are approximate.", "A shell's centre is the mean energy of the middle 80% of its filled states, over all its element's atoms, and its marks are the means around their 10% and 90% points. Its count includes its share of the bonds, so a formally empty shell has one too.", "What a shell has below the lowest energy that is counted, as in the 2s bands of N, O and F, is left out, so its count can be short.", "Energies are from the valence-band top, and states are counted down to −12 eV, or −17 for Ba 5p and In 5s. A shell may have gaps between its marks, so its centre is a mean and needn't be a level. Weight in a distant band can pull a mark far out, and the centre too.", "The shares of the highest filled and the lowest empty state are means over any states that are degenerate with them. Those within 0.3 eV can differ, since a flatter band nearby can outweigh that state.", "The rest of the states lies in shells that aren't named, such as most elements' outer s, or in no orbital, as between the atoms. Most metals' empty p shells aren't projected on, so their neighbours' counts and shares take in part of that weight.", "The empty d shell of Ba is projected on for the shares, and not for the counts.", "The d shell of Ba is wide enough to take in part of the neighbours' states, so its weight in the filled states can be too high.", "These states are calculated without spin–orbit coupling, which would split Ba 5p and In 5p.", "The remaining notes are on the crystal's structure and ground state.", "r²SCAN can choose the wrong magnetic order, or give one to a crystal that really has none."], "caution": "The crystal's structure or ground state is in some doubt; see the notes after the results.", "values": {"filled_shells": {"Ba 5p": {"electrons_per_atom": 5.9, "centre_eV": -11.97, "lower_mark_eV": -12.2, "upper_mark_eV": -11.0}, "In 5s": {"electrons_per_atom": 0.5, "centre_eV": -7.23, "lower_mark_eV": -7.6, "upper_mark_eV": -4.6}, "In 5p": {"electrons_per_atom": 0.7, "centre_eV": -5.05, "lower_mark_eV": -6.5, "upper_mark_eV": -2.3}, "Ru 4d": {"electrons_per_atom": 5.7, "centre_eV": -4.41, "lower_mark_eV": -6.6, "upper_mark_eV": -0.6}, "O 2p": {"electrons_per_atom": 5.0, "centre_eV": -3.45, "lower_mark_eV": -6.1, "upper_mark_eV": -1.6}}, "shares_within_0.3_eV_of_the_valence_band_top_percent": {"Ru 4d": 50, "O 2p": 44, "Ba 5d": 3, "the rest": 3}, "shares_within_0.3_eV_of_the_conduction_band_bottom_percent": {"Ru 4d": 67, "O 2p": 27, "Ba 5d": 3, "the rest": 2}, "shares_of_the_highest_filled_state_percent": {"O 2p": 51, "Ru 4d": 45, "Ba 5d": 2, "the rest": 2}, "shares_of_the_lowest_empty_state_percent": {"Ru 4d": 72, "O 2p": 23, "Ba 5d": 3, "In 5p": 1, "the rest": 2}}, "structure": {"cell": {"a": 5.855, "c": 14.258}, "sites": [["Ba", "2b", 0, 0, 0.25], ["Ba", "4f", "1/3", "2/3", 0.0926], ["In", "2a", 0, 0, 0], ["Ru", "4f", "1/3", "2/3", 0.6603], ["O", "6h", 0.5117, 0.0234, 0.25], ["O", "12k", 0.1721, 0.3442, 0.5865]], "relaxed_in": "r²SCAN", "starting_structure": "a measured one from the Crystallography Open Database"}, "ground_state": {"method": "r²SCAN", "program": "our DFT code", "energy_above_hull_meV_per_atom": 0, "magnetic_order": "antiferromagnetic"}, "notes_on_the_results": {"notes": ["The highest energy at which Ba 5p holds most of the states is −11.66 eV, and the next band begins 4.05 eV above that.", "The remaining notes are on the crystal's structure and ground state.", "Without a U, the gap in r²SCAN of a compound with moments on an open d shell can be several times too narrow.", "The ground state leaves out spin–orbit coupling, which is strong on Ru, and can change or remove the moments, and with them the order and any gap."]}, "run_times": {"this_property": ["Our DFT code, r²SCAN single point with density of states, 2 runs (30 atoms, 108 k-points, 484-point k-mesh for the density of states, spin-polarised): 2.1 to 2.2 min each on 16 vCPUs (AMD EPYC).", "Of these, the runs added for the analysis of the shells (methods run: r²SCAN) used 34 vCPU-minutes.", "Of these, the runs added for the analysis of the band edges (methods run: r²SCAN) used 36 vCPU-minutes.", "A calculation may also rest on runs that weren't added for it."]}}